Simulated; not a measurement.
{"formula": "C6H3ClN2O4", "space_group": "P2_12_12_1", "property": "spin–orbit splittings at the band edges", "method": {"name": "r²SCAN with spin–orbit coupling", "program": "dft", "known_error": "In our tests on 11 semiconductors with no atom heavier than tellurium, r²SCAN's split-off energies were typically 5% under the measured ones (in Carrier and Wei, arXiv:cond-mat/0403409), while its gaps are usually too narrow, and its spin splittings have had only one test against measurement (Sakano et al., arXiv:1205.3005)."}, "notes": ["The bands, and so the gap, were made self-consistent with spin–orbit coupling, with no atom moved.", "Coordinates of k are in the reciprocal axes of the conventional cell.", "The remaining notes are on the crystal's structure and ground state.", "In a crystal of molecules, the gap in r²SCAN+rVV10 was typically 35 to 45% narrower than by G₀W₀ in our tests."], "structure": {"cell": {"a": 5.475, "b": 11.609, "c": 11.632}, "sites": [["C", "4a", 0.0799, 0.0818, 0.3864], ["C", "4a", 0.088, 0.36, 0.1632], ["C", "4a", 0.1077, 0.9051, 0.2759], ["C", "4a", 0.1123, 0.5349, 0.0528], ["C", "4a", 0.1893, 0.0155, 0.3012], ["C", "4a", 0.197, 0.4244, 0.0771], ["H", "4a", 0.1411, 0.1687, 0.4039], ["H", "4a", 0.1522, 0.2732, 0.1786], ["H", "4a", 0.1985, 0.8549, 0.2103], ["O", "4a", 0.0211, 0.1989, 0.944], ["O", "4a", 0.0402, 0.3839, 0.477], ["O", "4a", 0.1098, 0.6702, 0.9083], ["O", "4a", 0.108, 0.6072, 0.4052], ["N", "4a", 0.1148, 0.6306, 0.5078], ["N", "4a", 0.2369, 0.6116, 0.972], ["Cl", "4a", 0.069, 0.9272, 0.7261]], "relaxed_in": "r²SCAN+rVV10", "starting_structure": "a measured one from the Crystallography Open Database"}, "values": {"r²SCAN_gap_without_the_coupling_eV": 2.38, "r²SCAN_gap_with_the_coupling_eV": 2.37, "valence_top_at": "Γ", "conduction_bottom_at": "near k = (0.48, 0, 0)", "valence_spin_splitting_meV": 0, "valence_spin_splitting_coefficient_α_eV_Å": "under 0.05", "conduction_spin_splitting_meV": 1}, "ground_state": {"method": "r²SCAN+rVV10", "program": "dft", "energy_above_hull_meV_per_atom": 638, "magnetic_order": "none"}, "notes_on_the_results": {"notes": ["Without the coupling, neither edge is a threefold level that lies clear of the other bands, so no split-off energy is given.", "Spins at the valence edge: the band's two branches lie within 1 meV of each other. Near Γ they have no splitting that is linear in k, or one with a coefficient under 0.05 eV Å.", "Spins at the conduction edge: the band's two branches lie within 1 meV of each other. The edge lies 0.024 Å⁻¹ from the zone-boundary point k = (0.5, 0, 0), where time reversal makes them meet, and 1.2 meV lower than the band there. That is more than the splitting, so the edge has been moved by something else, and no linear coefficient describes it."]}, "run_times": {"this_property": ["r²SCAN single point (64 atoms, 12 k-points): 61 s on 4 vCPUs (Intel Xeon).", "r²SCAN single point (64 atoms, 72 k-points): 43 s on 16 vCPUs (Intel Xeon).", "r²SCAN single point with band energies, 2 runs (64 atoms, 12 k-points): 20 s (bands at 8 k-points) and 70 s (bands at 50 k-points) on 16 vCPUs (Intel Xeon).", "r²SCAN+SOC single point with band energies (64 atoms, 12 k-points, with a search for the band edges over many further k-points): 5.2 min on 16 vCPUs (Intel Xeon).", "Together these used 2.0 vCPU-hours."]}}